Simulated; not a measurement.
{"formula": "SrEu(OH)2Br2", "space_group": "Cm", "property": "refractive index and optical absorption", "method": {"name": "r²SCAN by independent particles, moved to HSE06's gap, without excitons, local fields, phonons or spin–orbit coupling", "program": "dft", "known_error": "We have no test on magnets, and in our tests on 54 other crystals with direct gaps over 1.2 eV, it missed the refractive index measured below the gap by 3% on average."}, "notes": ["The onsets share the error of HSE06's gap. In our tests on three rock-salt chalcogenides of divalent europium, HSE06's gap was 1 to 1.5 eV narrower than the measured one, and we have no test on its other compounds.", "The remaining notes are on the crystal's structure and ground state.", "r²SCAN can make the volume of a compound of divalent Eu 5% too small.", "r²SCAN puts europium's filled 4f states too high, so the real gap may be much wider than r²SCAN's.", "r²SCAN can choose the wrong magnetic order, or give one to a crystal that really has none."], "caution": "Some of these results are doubtful; see the notes after them.", "structure": {"cell": {"a": 11.56, "b": 4.043, "c": 7.532, "beta": 119.14}, "sites": [["Sr", "2a", 0, 0, 0], ["Eu", "2a", 0.3599, 0, 0.4991], ["O", "2a", 0.375, 0, 0.8338], ["O", "2a", 0.9844, 0, 0.661], ["H", "2a", 0.0605, 0, 0.6405], ["H", "2a", 0.2971, 0, 0.8496], ["Br", "2a", 0.6069, 0, 0.4086], ["Br", "2a", 0.7537, 0, 0.0946]], "relaxed_in": "r²SCAN", "starting_structure": "a calculated one from the Open Quantum Materials Database"}, "values": {"refractive_index_at_long_wavelengths": 1.76, "electronic_permittivity": 3.1, "refractive_index_at_589_nm": 1.8, "refractive_index_at_589_nm_by_polarisation": {"nearly perpendicular to the ab plane": 1.78, "at 7° from a": 1.8, "along b": 1.83}, "birefringence_at_long_wavelengths": 0.042, "birefringence_at_589_nm": 0.052, "abbe_number": null, "onset_of_direct_absorption_at_1_per_μm_eV": 3.14, "onset_above_band_gap_eV": 0.65, "onset_of_direct_absorption_at_10_per_μm_eV": 3.63, "direct_absorption_at_589_nm_per_μm": 0, "efficiency_of_an_ideal_solar_cell_0.5_μm_thick_by_direct_absorption_percent": 3.8}, "ground_state": {"method": "r²SCAN", "program": "dft", "energy_above_hull_meV_per_atom": 9, "magnetic_order": "ferromagnetic", "kind_of_order_is_decided_in_this_method": false}, "notes_on_the_results": {"notes": ["Every transition is moved up by 1.88 eV, which makes the least direct gap 2.58 eV, as in HSE06. The band gap in HSE06 is 2.49 eV, and without phonons nothing is absorbed between the two.", "The transition across r²SCAN's least direct gap, at Γ, is forbidden or nearly so: its Kane energy 2|p|²/m is under 0.01 eV. No transition at that point up to 3.0 eV higher has a mean Kane energy of 1 eV.", "Direct absorption that is under 1 per μm, but can still matter in a thick piece, begins at the least direct gap of 2.58 eV.", "Some polarisation reaches 1 per μm at 3.10 eV, and at 3.22 eV all of them do, a spread of 0.12 eV. The first polarisation lies along b and the last at 26° from c, 90° apart.", "Up to 10 eV, the mean ε₂, smoothed by 0.1 eV, has peaks of 0.91 at 3.7 eV, 0.61 at 4.6 eV and 0.51 at 5.3 eV.", "The mean index rises by 0.0390 from 656 to 486 nm, for an Abbe number of 20.6, which doesn't count, since the crystal absorbs at or near those wavelengths.", "Sunlight (AM1.5G) offers 6.3 mA/cm² above the band gap of 2.49 eV, of which a film 500 nm thick on a mirror, with no reflection at its front, absorbs 1.9 by direct transitions. With only the radiative loss of a perfect absorber with that gap, a film's efficiency would be 3.8%. That is as uncertain as the absorption near the edge.", "The shift exceeds the gap that it corrects, so the strength of the absorption near the edge is uncertain. Where that absorption is strong, the index is uncertain too, even at long wavelengths. In a magnet one shift for all transitions is crude, and those within an ion's own shell, which colour many such crystals, are missing. r²SCAN misplaces the f levels of Eu, so the transitions from or to them are unreliable.", "The remaining notes are on the crystal's structure and ground state.", "The magnetic order is undecided, since the lowest states are too close to rank with confidence.", "The gap depends on the order: in r²SCAN and on the same k-points, another state, with opposed spins and no net moment, has a gap that is 0.09 eV wider."]}, "run_times": {"this_property": ["HSE06 single point with band energies (8 atoms, 45 k-points, bands at 6 k-points, spin-polarised): 30 s on 16 vCPUs (Intel Xeon).", "r²SCAN single point with independent-particle optics (8 atoms, 288 k-points, 79 bands, k·p interpolation between the k-points, spin-polarised): 63 s on 16 vCPUs (Intel Xeon).", "r²SCAN single point with independent-particle optics (8 atoms, 288 k-points, 1 k-point for the optics, 29 empty bands, spin-polarised): 27 s on 16 vCPUs (Intel Xeon).", "Together these used 32 vCPU-minutes."]}}